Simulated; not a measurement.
{"formula": "Li7NpO6", "space_group": "R3", "property": "band gap", "method": {"name": "HSE06, without phonons or spin–orbit coupling", "program": "dft", "known_error": "We have no test on such magnets, and in our tests on four magnetic dioxides of actinides HSE06 missed the measured gap by 0.3 eV on average."}, "notes": ["The least direct gap is taken within one spin.", "HSE06's band edges were sought on its k-mesh, at points where the ground state's bands lie at or near their edges, and where its own levels pointed to a narrower gap. So a place that symmetry doesn't fix is usually taken from those bands, and is only rough.", "Spin–orbit coupling, which is left out, splits a partly filled f shell, and may change this gap markedly.", "Coordinates of k are in the reciprocal axes of the conventional cell.", "The remaining notes are on the crystal's structure and ground state.", "A partly filled 5f shell has several states in r²SCAN, and a calculation can end in one that is up to 0.1 eV per atom above the lowest, with another gap and another ranking of the magnetic orders.", "The ground state's moments on neptunium are the spins alone, without the orbital moments that spin–orbit coupling brings. The real moments on neptunium, and their order, may be quite different, or they may vanish.", "r²SCAN puts the filled 5f levels of neptunium too high and the empty ones too low, so the real gap may be much wider than r²SCAN's, as it was by 1.5 to 2 eV in our tests of three dioxides.", "r²SCAN can choose the wrong magnetic order, or give one to a crystal that really has none."], "caution": "The crystal's structure or ground state is in some doubt; see the notes after the results.", "structure": {"cell": {"a": 5.611, "c": 15.504}, "sites": [["Li", "3a", 0, 0, 0], ["Li", "9b", 0.0032, 0.3867, 0.4728], ["Li", "9b", 0.0133, 0.7258, 0.5669], ["Np", "3a", 0, 0, 0.3548], ["O", "9b", 0.0433, 0.6774, 0.1077], ["O", "9b", 0.0461, 0.3429, 0.9353]], "relaxed_in": "r²SCAN", "starting_structure": "a calculated one from the Alexandria database"}, "values": {"band_gap_eV": 3.3, "gap_type": "indirect, but nearly direct", "valence_top_at": "near k = (0.31, 0.31, 0)", "conduction_bottom_at": "zone-boundary point k = (0, 0.5, 1)", "least_direct_gap_eV": 3.31, "least_direct_gap_at": "near k = (0.33, 0.31, 0.44)", "band_gap_with_spin_orbit_eV": null}, "ground_state": {"method": "r²SCAN", "program": "dft", "energy_above_hull_meV_per_atom": 35, "band_gap_eV": 1.25, "band_gap_with_spin_orbit_eV": 0.98, "magnetic_order": "ferromagnetic", "kind_of_order_is_decided_in_this_method": false}, "notes_on_the_results": {"notes": ["Both edges belong to the majority spin.", "HSE06 with spin–orbit coupling isn't set up here for magnets. The change that the coupling makes in r²SCAN would leave a gap of 3.03 eV, but what it does to this partly filled shell there needn't hold in HSE06.", "The remaining notes are on the crystal's structure and ground state.", "The magnetic order is undecided, since the lowest states are too close to rank with confidence.", "A run with spin–orbit coupling can settle in several states, so it was started both afresh and from the saved density of a run without the coupling. The start from the density gives the values with the coupling, since it ended 233 meV per Np atom below the fresh start, which had a gap of 0.14 eV. These starts can't rule out a still lower state. Each run that read the density was on the DFT code, and its time includes a repeat of the run that saved it."]}, "run_times": {"this_property": ["HSE06 single point with band energies, 2 runs (14 atoms, 4×4×4 k-mesh, bands at 3 k-points, spin-polarised): 61 to 79 s each on 16 vCPUs (Intel Xeon).", "PBEsol+U single point, 2 runs (14 atoms, 25 k-points, spin-polarised): 6 to 8 s each on 4 vCPUs (Intel Xeon).", "PBEsol+U search for the lowest filling of the orbitals (14 atoms, 25 k-points, spin-polarised, light settings): 1.7 min on 4 vCPUs (Intel Xeon).", "Together these used 45 vCPU-minutes."]}}